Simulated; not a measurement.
{"formula": "Ca4NF5", "space_group": "Immm", "property": "orbital make-up of the electronic states", "method": {"name": "r²SCAN, with Löwdin's projections of the states", "program": "our DFT code", "known_error": "In our tests on 61 crystals, our DFT code and VASP agreed within 0.05 eV on a centre and 1 point on a share nine times in ten, but another choice of orbitals often changes a share by 10 to 60% of itself, and typically moves a centre by 0.1 eV, or by 0.3 for an early metal's d and 0.7 for a metal's p."}, "notes": ["Our DFT code projects the states on free atoms' orbitals, made orthogonal by Löwdin's method, and our own script averages over energy, so counts and shares are approximate.", "A shell's centre is the mean energy of the middle 80% of its filled states, over all its element's atoms, and its marks are the means around their 10% and 90% points. Its count includes its share of the bonds, so a formally empty shell has one too.", "What a shell has below the lowest energy that is counted, as in the 2s bands of N, O and F, is left out, so its count can be short.", "Energies are from the valence-band top, and states are counted down to −12 eV. A shell may have gaps between its marks, so its centre is a mean and needn't be a level. Weight in a distant band can pull a mark far out, and the centre too.", "The shares of the highest filled and the lowest empty state are means over any states that are degenerate with them. Those within 0.3 eV can differ, since a flatter band nearby can outweigh that state.", "The empty d shell of Ca is projected on for the shares, and not for the counts.", "The d shell of Ca is wide enough to take in part of the neighbours' states, so its weight in the filled states can be too high.", "The remaining notes are on the crystal's structure and ground state.", "The gap of a halide in r²SCAN is typically 25 to 35% too narrow, by our tests."], "caution": "Some of these results are doubtful; see the notes after them.", "structure": {"cell": {"a": 3.558, "b": 6.419, "c": 13.061}, "sites": [["Ca", "4g", 0, 0.254, 0], ["Ca", "4i", 0, 0, 0.3105], ["N", "2c", 0.5, 0.5, 0], ["F", "2b", 0, 0.5, 0.5], ["F", "8l", 0, 0.2644, 0.175]], "relaxed_in": "r²SCAN", "starting_structure": "a calculated one from the Alexandria database"}, "values": {"filled_shells": {"N 2p": {"electrons_per_atom": 4.9, "centre_eV": -0.47, "lower_mark_eV": -0.7, "upper_mark_eV": -0.1}, "F 2p": {"electrons_per_atom": 5.8, "centre_eV": -5.86, "lower_mark_eV": -6.6, "upper_mark_eV": -5.2}}, "shares_within_0.3_eV_of_the_valence_band_top_percent": {"N 2p": 75, "Ca 3d": 19, "F 2p": 1, "the rest": 4}, "shares_within_0.3_eV_of_the_conduction_band_bottom_percent": {"Ca 3d": 15, "N 2p": 1, "F 2p": 1, "the rest": 83}, "shares_of_the_highest_filled_state_percent": {"N 2p": 75, "Ca 3d": 20, "F 2p": 2, "the rest": 2}, "shares_of_the_lowest_empty_state_percent": {"Ca 3d": 12, "the rest": 88}}, "ground_state": {"method": "r²SCAN", "program": "our DFT code", "energy_above_hull_meV_per_atom": 39, "magnetic_order": "none"}, "notes_on_the_results": {"notes": ["The rest of the states lies in shells that aren't named, such as most elements' outer s, or in no orbital, as between the atoms. At the conduction-band bottom it is so large that the named shells are a poor description. Most metals' empty p shells aren't projected on, so their neighbours' counts and shares take in part of that weight."]}, "run_times": {"this_property": ["Our DFT code, r²SCAN single point with density of states, 2 runs (10 atoms, 7×7×7 k-mesh, 16×16×16 k-mesh for the density of states): 22 s each on 16 vCPUs (AMD EPYC).", "Of these, the runs added for the analysis of the shells (methods run: r²SCAN) used 5.9 vCPU-minutes.", "Of these, the runs added for the analysis of the band edges (methods run: r²SCAN) used 5.9 vCPU-minutes.", "A calculation may also rest on runs that weren't added for it."]}}